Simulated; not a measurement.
{"formula": "HgZn3Se4", "space_group": "Pmn2_1", "property": "Raman spectrum", "method": {"name": "harmonic modes at Γ, from force constants by displacements in r²SCAN+rVV10, and Born charges and Raman tensors by perturbation theory in r²SCAN, with Placzek's formula for a powder's areas at 532 nm and 300 K, off resonance", "program": "The DFT code, with our own scripts for the modes, their symmetries and their areas", "known_error": "In our tests on 40 insulators, half of 110 measured Raman lines were met within 1.4%, and nine in ten within 7%; the line of largest area was the one that is measured strongest in 8 of 10 crystals (whose spectra we took from memory), and no efficiency was set against a measured one."}, "notes": ["Strongest means of largest area. Widths aren't calculated, and a narrow line may stand taller.", "Only a few kinds of bond are examined in naming a mode's motion, so it may also stretch others.", "The values leave out spin–orbit coupling.", "The remaining notes are on the crystal's structure and ground state.", "Without spin–orbit coupling, a narrow gap in r²SCAN+rVV10 of a compound of Sb, Te, Hg or Tl can be too wide as well as too narrow."], "caution": "Some of these results are doubtful; see the notes after them.", "structure": {"cell": {"a": 8.127, "b": 7.031, "c": 6.69}, "sites": [["Hg", "2a", 0, 0.1651, 0], ["Zn", "2a", 0, 0.8261, 0.4948], ["Zn", "4b", 0.2495, 0.3357, 0.4927], ["Se", "2a", 0, 0.161, 0.3953], ["Se", "2a", 0, 0.8109, 0.86], ["Se", "4b", 0.2364, 0.6579, 0.3583]], "relaxed_in": "r²SCAN+rVV10", "starting_structure": "a calculated one from the Alexandria database"}, "values": {"lines_allowed_by_symmetry": 45, "strongest_line_cm-1": 170, "strongest_line_percent_of_area": 36, "strongest_line_efficiency_1e-9_per_cm_per_sr": 610, "total_efficiency_1e-9_per_cm_per_sr": 1700, "lines": [{"frequency_cm-1": 30, "symmetry": "A2", "area_percent_of_strongest": null, "kinetic_energy_and_motion": "Hg 71%, Se 22%"}, {"frequency_cm-1": 33, "symmetry": "A1", "area_percent_of_strongest": null, "kinetic_energy_and_motion": "Hg 70%, Se 21%"}, {"frequency_cm-1": 42, "symmetry": "B1", "area_percent_of_strongest": null, "kinetic_energy_and_motion": "Hg 47%, Se 27%, Zn 26%"}, {"frequency_cm-1": 42, "symmetry": "B2", "area_percent_of_strongest": null, "kinetic_energy_and_motion": "Hg 79%, Se 16%"}, {"frequency_cm-1": 48, "symmetry": "A2", "area_percent_of_strongest": null, "kinetic_energy_and_motion": "Zn 51%, Se 49%"}, {"frequency_cm-1": 51, "symmetry": "B2", "area_percent_of_strongest": 34, "kinetic_energy_and_motion": "Hg 52%, Zn 26%, Se 22%"}, {"frequency_cm-1": 51, "symmetry": "A1", "area_percent_of_strongest": 67, "kinetic_energy_and_motion": "Hg 53%, Zn 24%, Se 23%"}, {"frequency_cm-1": 61, "symmetry": "A1", "area_percent_of_strongest": 31, "kinetic_energy_and_motion": "Zn 47%, Se 42%"}, {"frequency_cm-1": 70, "symmetry": "A2", "area_percent_of_strongest": 1, "kinetic_energy_and_motion": "Zn 57%, Se 41%"}, {"frequency_cm-1": 72, "symmetry": "B1", "area_percent_of_strongest": "<1", "kinetic_energy_and_motion": "Zn 58%, Se 41%"}, {"frequency_cm-1": 74, "symmetry": "B2", "area_percent_of_strongest": "<1", "kinetic_energy_and_motion": "Zn 57%, Se 42%"}, {"frequency_cm-1": 78, "symmetry": "A2", "area_percent_of_strongest": "<1", "kinetic_energy_and_motion": "Zn 61%, Se 36%"}, {"frequency_cm-1": 83, "symmetry": "B1", "area_percent_of_strongest": "<1", "kinetic_energy_and_motion": "Zn 64%, Se 32%"}, {"frequency_cm-1": 86, "symmetry": "A1", "area_percent_of_strongest": 5, "kinetic_energy_and_motion": "Zn 65%, Se 34%"}, {"frequency_cm-1": 122, "symmetry": "A2", "area_percent_of_strongest": "<1", "kinetic_energy_and_motion": "Zn 48%, Se 39%"}, {"frequency_cm-1": 126, "symmetry": "B2", "area_percent_of_strongest": "<1", "kinetic_energy_and_motion": "Se 47%, Zn 45%"}, {"frequency_cm-1": 137, "symmetry": "B2", "area_percent_of_strongest": "<1", "kinetic_energy_and_motion": "Se 48%, Zn 44%"}, {"frequency_cm-1": 144, "symmetry": "B1", "area_percent_of_strongest": "<1", "kinetic_energy_and_motion": "Se 43%, Zn 36%, Hg 20%"}, {"frequency_cm-1": 151, "symmetry": "A1", "area_percent_of_strongest": 2, "kinetic_energy_and_motion": "Se 47%, Zn 36%, Hg 17%"}, {"frequency_cm-1": 155, "symmetry": "B2", "area_percent_of_strongest": "<1", "kinetic_energy_and_motion": "Se 46%, Zn 45%"}, {"frequency_cm-1": 156, "symmetry": "A1", "area_percent_of_strongest": 5, "kinetic_energy_and_motion": "Zn 48%, Se 37%, Hg 16%"}, {"frequency_cm-1": 162, "symmetry": "A2", "area_percent_of_strongest": 2, "kinetic_energy_and_motion": "Se 85%"}, {"frequency_cm-1": 170, "symmetry": "A1", "area_percent_of_strongest": 100, "kinetic_energy_and_motion": "Se 95%"}, {"frequency_cm-1": 173, "symmetry": "B2", "area_percent_of_strongest": "<1", "kinetic_energy_and_motion": "Se 80%"}, {"frequency_cm-1": 180, "symmetry": "B1", "area_percent_of_strongest": "<1", "kinetic_energy_and_motion": "Se 98%"}, {"frequency_cm-1": 180, "symmetry": "B2", "area_percent_of_strongest": "<1", "kinetic_energy_and_motion": "Se 72%, Zn 23%"}, {"frequency_cm-1": 182, "symmetry": "A1", "area_percent_of_strongest": 5, "kinetic_energy_and_motion": "Se 63%, Zn 36%; stretches Zn–Se"}, {"frequency_cm-1": 186, "symmetry": "A1", "area_percent_of_strongest": "<1", "kinetic_energy_and_motion": "Zn 51%, Se 47%; stretches Zn–Se"}, {"frequency_cm-1": 189, "symmetry": "B1", "area_percent_of_strongest": "<1", "kinetic_energy_and_motion": "Zn 63%, Se 36%; stretches Zn–Se"}, {"frequency_cm-1": 195, "symmetry": "A1", "area_percent_of_strongest": 1, "kinetic_energy_and_motion": "Se 64%, Zn 36%; stretches Zn–Se"}, {"frequency_cm-1": 203, "symmetry": "A2", "area_percent_of_strongest": 1, "kinetic_energy_and_motion": "Se 51%, Zn 49%; stretches Zn–Se"}, {"frequency_cm-1": 205, "symmetry": "B2", "area_percent_of_strongest": "<1", "kinetic_energy_and_motion": "Zn 55%, Se 45%; stretches Zn–Se"}, {"frequency_cm-1": 207, "symmetry": "B1", "area_percent_of_strongest": 2, "kinetic_energy_and_motion": "Se 54%, Zn 46%; stretches Zn–Se"}, {"frequency_cm-1": 209, "symmetry": "B2", "area_percent_of_strongest": 2, "kinetic_energy_and_motion": "Zn 52%, Se 48%; stretches Zn–Se"}, {"frequency_cm-1": 211, "symmetry": "A2", "area_percent_of_strongest": "<1", "kinetic_energy_and_motion": "Se 53%, Zn 47%; stretches Zn–Se"}, {"frequency_cm-1": 213, "symmetry": "A1", "area_percent_of_strongest": 2, "kinetic_energy_and_motion": "Se 56%, Zn 44%; stretches Zn–Se"}, {"frequency_cm-1": 213, "symmetry": "B2", "area_percent_of_strongest": "<1", "kinetic_energy_and_motion": "Se 68%, Zn 32%; stretches Zn–Se"}, {"frequency_cm-1": 214, "symmetry": "B1", "area_percent_of_strongest": "<1", "kinetic_energy_and_motion": "Se 59%, Zn 41%; stretches Zn–Se"}, {"frequency_cm-1": 216, "symmetry": "B2", "area_percent_of_strongest": 1, "kinetic_energy_and_motion": "Se 61%, Zn 39%; stretches Zn–Se"}, {"frequency_cm-1": 216, "symmetry": "A2", "area_percent_of_strongest": "<1", "kinetic_energy_and_motion": "Se 58%, Zn 42%; stretches Zn–Se"}, {"frequency_cm-1": 218, "symmetry": "A2", "area_percent_of_strongest": "<1", "kinetic_energy_and_motion": "Se 66%, Zn 34%; stretches Zn–Se"}, {"frequency_cm-1": 220, "symmetry": "B1", "area_percent_of_strongest": 1, "kinetic_energy_and_motion": "Se 64%, Zn 35%; stretches Zn–Se"}, {"frequency_cm-1": 222, "symmetry": "A1", "area_percent_of_strongest": 4, "kinetic_energy_and_motion": "Se 62%, Zn 37%; stretches Zn–Se"}, {"frequency_cm-1": 224, "symmetry": "A1", "area_percent_of_strongest": 4, "kinetic_energy_and_motion": "Se 66%, Zn 34%; stretches Zn–Se"}, {"frequency_cm-1": 228, "symmetry": "B2", "area_percent_of_strongest": 1, "kinetic_energy_and_motion": "Se 61%, Zn 39%; stretches Zn–Se"}], "optical_modes_by_where_symmetry_allows_them": {"Raman": "10A2", "Raman and infrared": "13A1 + 9B1 + 13B2"}, "mean_electronic_permittivity": 7.17}, "ground_state": {"method": "r²SCAN+rVV10", "program": "dft", "energy_above_hull_meV_per_atom": 15, "magnetic_order": "none"}, "notes_on_the_results": {"notes": ["Its lines under 50 cm⁻¹ aren't counted among the strongest, in the shares or in the efficiencies. They lie close to the laser's own line, and their areas go nearly as the inverse square of an unsure frequency. As calculated, and in percent of the strongest line above 50 cm⁻¹, those areas are 40 at 30, 43 at 33, 23 at 42, 2 at 42 and 12 at 48 cm⁻¹.", "The line at 51 cm⁻¹ is 67% as strong as the strongest, so the calculation's error could make them change places.", "In the vibration at 170 cm⁻¹, with the largest move of an atom taken as 0.1 Å, the first-order changes of length include 0.00 to +0.08 Å for Zn–Se (2.43 to 2.46 Å long, and changing most at 2.45) and −0.10 to −0.08 Å for Hg–Se (2.64 to 2.66 Å long).", "For the three strongest lines above 50 cm⁻¹, the sites with at least 15% of the kinetic energy are: Se3 (54%), Se1 (22%) and Se2 (19%) in the A1 line at 170 cm⁻¹; Hg (53%) in the A1 line at 51 cm⁻¹; Hg (52%) and Zn1 (17%) in the B2 line at 51 cm⁻¹. An element's sites are numbered in the structure's order.", "With a least direct gap of only 1.12 eV in r²SCAN+rVV10, the Raman strengths are rough, and in our test a gap of 1.2 eV gave ZnO the wrong strongest line. They grow fast as a gap narrows, so any error in the gap shows in them, and a laser of 2.33 eV that is near the real gap, or above it, gives other strengths, by resonance.", "Polar modes are given at their transverse frequencies, with only the Raman area that is scattered within about 15 cm⁻¹ of those. Their longitudinal and oblique waves scatter at other frequencies, up to 244 cm⁻¹, and are left out of the lines, the total and the shares.", "A separate calculation of its harmonic spectrum, by frozen waves, found no imaginary mode at its own wavevectors."]}, "run_times": {"this_property": ["r²SCAN+rVV10 finite-difference Γ-point phonons with their ground state (16 atoms, 72 k-points): 5.4 min on 16 vCPUs (AMD EPYC).", "r²SCAN DFPT permittivity and Born charges with their ground state (16 atoms, 72 k-points, 294-point k-mesh for the density and further k-points of its own for the field's response): 3.8 min on 16 vCPUs (AMD EPYC).", "r²SCAN DFPT Raman tensors and χ⁽²⁾ with their ground state (16 atoms, 48 k-points, 448-point k-mesh for the density and further k-points of its own for the field's response): 16 min on 16 vCPUs (AMD EPYC).", "Together these used 6.8 vCPU-hours."]}}